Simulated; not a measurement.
{"formula": "ZrI4", "space_group": "C2/c", "property": "effective masses", "method": {"name": "r²SCAN+rVV10 without spin–orbit coupling or phonons, as the bare bands' conductivity masses, averaged over each edge's carriers at 300 K", "program": "The DFT code and BoltzTraP2 26.3.1", "known_error": "In our tests against HSE06 with spin–orbit coupling, r²SCAN's mean masses were 8% off for the electrons of 12 semiconductors and 13% off for the holes of nine, which were mostly too light."}, "notes": ["A carrier's mass is the harmonic mean over directions.", "The distance to the next band is the least at one k-point, among the states within 0.1 eV of the edge.", "Spin–orbit coupling on its heavy atoms can change the masses markedly.", "The remaining notes are on the crystal's structure and ground state.", "The gap of a halide in r²SCAN+rVV10 is typically 25 to 35% too narrow, by our tests.", "With spin–orbit coupling a gap in r²SCAN+rVV10 is usually too narrow, so it needn't be nearer the real one than the gap without."], "caution": "The crystal's structure or ground state is in some doubt; see the notes after the results.", "values": {"electron_mass_mₑ": 2.4, "electron_masses_by_direction_mₑ": {"at 7° from [10−1]": 1.5, "along [101]": 2.7, "along b": 3.8}, "electron_density_of_states_mass_mₑ": 2.7, "effective_density_of_conduction_states_at_300_K_per_cm3": 1.1e+20, "conduction_bottom_at": "Γ", "distance_to_the_next_conduction_band_eV": 0.0, "hole_mass_mₑ": 2.2, "hole_masses_by_direction_mₑ": {"along b": 1.6, "along a": 1.6, "normal to the ab plane": 7.6}, "hole_density_of_states_mass_mₑ": 4.0, "effective_density_of_valence_states_at_300_K_per_cm3": 2e+20, "valence_top_at": "Γ", "distance_to_the_next_valence_band_eV": 0.0}, "structure": {"cell": {"a": 11.826, "b": 11.837, "c": 12.982, "beta": 116.33}, "sites": [["Zr", "8f", 0.078, 0.1398, 0.1247], ["I", "8f", 0.0537, 0.3681, 0.1159], ["I", "8f", 0.0639, 0.117, 0.6207], ["I", "8f", 0.1754, 0.1172, 0.3705], ["I", "8f", 0.1882, 0.3756, 0.8652]], "relaxed_in": "r²SCAN+rVV10", "starting_structure": "a calculated one from the Materials Cloud three-dimensional crystals database, as copied in the data set Massive Atomic Diversity"}, "ground_state": {"method": "r²SCAN+rVV10", "program": "dft", "energy_above_hull_meV_per_atom": 0, "magnetic_order": "none"}, "notes_on_the_results": {"notes": ["The remaining notes are on the crystal's structure and ground state.", "The ground state's band edges weren't searched for again with spin–orbit coupling, so its gap with that may be too wide."]}, "run_times": {"this_property": ["r²SCAN+rVV10 single point with band energies, 5 runs (20 atoms, 12 k-points): from 19 s (bands at 25 k-points) to 2.6 min (bands at 320 k-points) on 16 vCPUs (AMD EPYC), summing to 7.8 min.", "r²SCAN+rVV10 single point with band energies (20 atoms, 12 k-points, bands at 1 k-point): 27 s on 4 vCPUs (AMD EPYC).", "BoltzTraP2, band interpolation and Boltzmann transport (20 atoms, 16 bands, 423 irreducible k-points): 4 s on 4 vCPUs (Intel Xeon).", "Together these used 2.1 vCPU-hours."]}}